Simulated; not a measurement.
{"formula": "BaMg3Rh", "space_group": "Pm-3m", "property": "orbital make-up of the electronic states", "method": {"name": "r²SCAN, with Löwdin's projections of the states", "program": "our DFT code", "known_error": "In our tests on 61 crystals, our DFT code and VASP agreed within 0.05 eV on a centre and 1 point on a share nine times in ten, but another choice of orbitals often changes a share by 10 to 60% of itself, and typically moves a centre by 0.1 eV, or by 0.3 for an early metal's d and 0.7 for a metal's p."}, "notes": ["Our DFT code projects the states on free atoms' orbitals, made orthogonal by Löwdin's method, and our own script averages over energy, so counts and shares are approximate.", "A shell's centre is the mean energy of the middle 80% of its filled states, over all its element's atoms, and its marks are the means around their 10% and 90% points. Its count includes its share of the bonds, so a formally empty shell has one too.", "Energies are from the Fermi level, and states are counted down to −12 eV, or −17 for Ba 5p. A shell may have gaps between its marks, so its centre is a mean and needn't be a level. Weight in a distant band can pull a mark far out, and the centre too.", "Densities of states are of both spins, and are converged to about 5%, except beside narrow peaks and in dips. Those at the Fermi level are averaged over about 0.1 eV, so beside a steep edge they take in its tail.", "The empty d shell of Ba is projected on for the shares, and not for the counts.", "The d shell of Ba is wide enough to take in part of the neighbours' states, so its weight at the Fermi level can be too high.", "These states are calculated without spin–orbit coupling, which would split Ba 5p."], "caution": "Some of these results are doubtful; see the notes after them.", "values": {"filled_shells": {"Ba 5p": {"electrons_per_atom": 6.0, "centre_eV": -14.35, "lower_mark_eV": -14.4, "upper_mark_eV": -14.3}, "Rh 4d": {"electrons_per_atom": 9.1, "centre_eV": -2.16, "lower_mark_eV": -2.7, "upper_mark_eV": -1.7}}, "states_at_the_fermi_level_per_eV_per_atom": 0.59, "mean_states_per_eV_per_atom_in_ranges_from_the_fermi_level": {"−1.5 to 0 eV": 0.39, "−0.3 to 0 eV": 0.51, "0 to 0.3 eV": 0.58, "0 to 1.5 eV": 0.51}, "shares_at_the_fermi_level_percent": {"Ba 5d": 43, "Rh 4d": 6, "the rest": 51}, "states_at_the_fermi_level_per_eV_per_atom_of_its_element": {"Ba 5d": 1.27, "Rh 4d": 0.17}}, "structure": {"cell": {"a": 5.13}, "sites": [["Ba", "1a", 0, 0, 0], ["Mg", "3c", 0, 0.5, 0.5], ["Rh", "1b", 0.5, 0.5, 0.5]], "relaxed_in": "r²SCAN", "starting_structure": "a calculated one from the Alexandria database"}, "ground_state": {"method": "r²SCAN", "program": "our DFT code", "energy_above_hull_meV_per_atom": 10, "magnetic_order": "none"}, "notes_on_the_results": {"notes": ["Within 1.5 eV of the Fermi level the density of states, per eV and atom and averaged over about 0.1 eV, is highest (0.78) at +0.35 eV. It stays above half of that from −0.28 to +0.83 eV. Within 1.5 eV of the Fermi level it is lowest (0.18) at +1.10 eV.", "The rest of the states lies in shells that aren't named, such as most elements' outer s, or in no orbital, as between the atoms. At the Fermi level it is so large that the named shells are a poor description. Most metals' empty p shells aren't projected on, so their neighbours' counts and shares take in part of that weight."]}, "run_times": {"this_property": ["Our DFT code, r²SCAN single point with density of states, 2 runs (5 atoms, 7×7×7 k-mesh, 13×13×13 k-mesh for the density of states): 10 to 14 s each on 4 vCPUs (AMD EPYC).", "Of these, the runs added for the analysis of the shells (methods run: r²SCAN) used 40 vCPU-seconds.", "Of these, the runs added for the analysis of the Fermi level (methods run: r²SCAN) used 56 vCPU-seconds.", "A calculation may also rest on runs that weren't added for it."]}}